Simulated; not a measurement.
{"formula": "C2H8NNaO6P2", "space_group": "P-1", "property": "refractive index and optical absorption", "method": {"name": "r²SCAN+rVV10 by independent particles, moved to HSE06's gap, without excitons, local fields, phonons or spin–orbit coupling", "program": "dft", "known_error": "In our tests on 54 crystals with direct gaps over 1.2 eV, it missed the refractive index measured below the gap by 3% on average, while Abbe numbers were about a quarter too high, and absorption near the edge was often only half the measured."}, "notes": ["Local fields would lower the index and the absorption most for light polarised perpendicular to its layers. In our tests on four layered semiconductors, that index less the one within the layers was 0.2 to 0.6 too high, so a large birefringence may be half the real one, and a small one many times too small or of the wrong sign.", "The onsets share the error of HSE06's gap. In our tests on 19 crystals other than halides to which it gave over 6 eV, HSE06 missed the measured gap, mostly an edge of absorption, by 0.65 eV on average, and was usually too narrow.", "The remaining notes are on the crystal's structure and ground state.", "The gap in r²SCAN+rVV10 is typically 20 to 30% too narrow, by our tests."], "structure": {"cell": {"a": 5.502, "b": 7.965, "c": 8.99, "alpha": 98.56, "beta": 101.96, "gamma": 101.45}, "sites": [["Na", "2i", 0.0506, 0.3711, 0.3499], ["C", "2i", 0.2536, 0.1966, 0.7687], ["C", "2i", 0.3002, 0.2928, 0.9362], ["P", "2i", 0.3483, 0.9878, 0.7675], ["P", "2i", 0.4044, 0.3437, 0.6532], ["O", "2i", 0.1703, 0.8855, 0.8591], ["O", "2i", 0.2413, 0.4721, 0.6332], ["O", "2i", 0.2728, 0.8823, 0.6045], ["O", "2i", 0.3138, 0.5941, 0.2754], ["O", "2i", 0.3485, 0.2223, 0.4852], ["O", "2i", 0.3742, 0.9749, 0.1481], ["N", "2i", 0.028, 0.844, 0.3009], ["H", "2i", 0.0824, 0.8962, 0.4183], ["H", "2i", 0.0983, 0.7314, 0.289], ["H", "2i", 0.1316, 0.9254, 0.2441], ["H", "2i", 0.23, 0.4118, 0.9389], ["H", "2i", 0.2014, 0.2111, 1.0031], ["H", "2i", 0.2473, 0.9162, 0.9757], ["H", "2i", 0.4998, 0.188, 0.4549], ["H", "2i", 0.5033, 0.328, 0.9927]], "relaxed_in": "r²SCAN+rVV10", "starting_structure": "a measured one from the Crystallography Open Database"}, "values": {"refractive_index_at_long_wavelengths": 1.58, "electronic_permittivity": 2.51, "refractive_index_at_589_nm": 1.6, "refractive_index_at_589_nm_by_polarisation": {"at 27° from b": 1.57, "at 30° from c": 1.6, "at 28° from a": 1.62}, "birefringence_at_long_wavelengths": 0.041, "birefringence_at_589_nm": 0.041, "abbe_number": 72, "onset_of_direct_absorption_at_1_per_μm_eV": 7.61, "onset_above_band_gap_eV": 0.39, "onset_of_direct_absorption_at_10_per_μm_eV": 8.47, "direct_absorption_at_589_nm_per_μm": 0, "efficiency_of_an_ideal_solar_cell_0.5_μm_thick_by_direct_absorption_percent": 0.0}, "ground_state": {"method": "r²SCAN+rVV10", "program": "dft", "energy_above_hull_meV_per_atom": 82, "magnetic_order": "none"}, "notes_on_the_results": {"notes": ["Every transition is moved up by 1.16 eV, which makes the least direct gap 7.26 eV, as in HSE06. The band gap in HSE06 is 7.23 eV, and without phonons nothing is absorbed between the two.", "The transition across r²SCAN+rVV10's least direct gap, at Γ, is weak: its Kane energy 2|p|²/m is 0.34 eV, as a mean over polarisations. The first transition at that point whose mean Kane energy is 1 eV or more lies 1.39 eV higher.", "Direct absorption that is under 1 per μm, but can still matter in a thick piece, begins at the least direct gap of 7.26 eV.", "Some polarisation reaches 1 per μm at 7.32 eV, and at 8.03 eV all of them do, a spread of 0.71 eV. The first polarisation lies at 44° from c and the last at 54° from c, 89° apart.", "Up to 14 eV, the mean ε₂, smoothed, has a peak of 3.3 at 12.9 eV."]}, "run_times": {"this_property": ["HSE06 single point with band energies (40 atoms, 16 k-points, bands at 4 k-points): 25 s on 16 vCPUs (AMD EPYC).", "r²SCAN+rVV10 single point with independent-particle optics, 2 runs (40 atoms, 56 k-points): 23 s (1 k-point for the optics, 68 empty bands) and 4.6 min (99 empty bands) on 16 vCPUs (AMD EPYC).", "Together these used 86 vCPU-minutes."]}}